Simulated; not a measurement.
{"formula": "SmTl", "space_group": "Pm-3m", "property": "surface energy and work function", "of": {"face": "(1 1 0)", "termination": "SmTl, with SmTl at 2.71 Å beneath it as cut"}, "method": {"name": "r²SCAN on a slab", "program": "our DFT code", "known_error": "In our r²SCAN tests, work functions were 0.2 eV too low on average and up to 0.7 (37 faces of 16 crystals), and five elements' mean surface energies within 21% of measurement; compounds' are untested."}, "notes": ["The surface stress is rough: in our test on one face of a metal, it went from 0.8 to 1.9 N/m with the mesh and the thickness.", "The cut breaks 19.2 Sm–Tl (3.32 Å) and 9.6 Sm–Sm (3.84 Å) bonds per nm², for the two new faces together.", "The slab is bare and stoichiometric. A learned potential (PET-OMat) chose its cut and starting positions, from which r²SCAN relaxed it. A reconstruction may have been missed, and no other thickness was tried.", "The values leave out spin–orbit coupling.", "The remaining notes are on the crystal's structure and ground state.", "Sm is calculated as trivalent, with its 4f electrons held in the core, so their moment and levels are left out. Its PAW file is pslibrary's, regenerated with an added f projector that was set by agreement with VASP.", "The ground state's values with spin–orbit coupling are our DFT code's without it, plus the changes that VASP finds in r²SCAN, since our DFT code can't add it with our PAW files that hold 4f electrons in the core."], "values": {"surface_energy_J_per_m2": 0.86, "work_function_eV": 3.48, "tensile_surface_stress_averaged_over_directions_N_per_m": 1.6, "outer_atoms_move_out_from_slab_middle_A": {"Tl": 0.08, "Sm": 0.07}}, "structure": {"cell": {"a": 3.835}, "sites": [["Sm", "1a", 0, 0, 0], ["Tl", "1b", 0.5, 0.5, 0.5]], "relaxed_in": "r²SCAN", "starting_structure": "a measured one from the Crystallography Open Database", "slab": {"atoms": 12, "thickness_A": 16.3, "surface_cell": {"a": 3.83, "b": 5.42, "gamma": 90.0}}}, "ground_state": {"method": "r²SCAN", "program": "our DFT code", "energy_above_hull_meV_per_atom": 0, "magnetic_order_without_4f_moments": "none"}, "run_times": {"this_property": ["The learned potential PET-OMat, first guess at the structure, which DFT may not use (2 atoms): 10 s on 4 vCPUs (AMD EPYC).", "The learned potential PET-OMat, screening and relaxations of candidate slabs, 3 runs (at most 112 atoms): from 24 s (1 face) to 51 s (8 faces) on 16 vCPUs, summing to 1.7 min.", "Our DFT code, r²SCAN relaxation in a fixed cell, 4 runs (cell with vacuum): from 12 s (12 atoms, 70 k-points, 4 steps) to 79 s (28 atoms, 28 k-points, 5 steps) on 16 vCPUs, summing to 2.1 min.", "Our DFT code, r²SCAN relaxation in a fixed cell (8 atoms, 100 k-points, cell with vacuum, 4 steps): 23 s on 4 vCPUs (AMD EPYC).", "Our DFT code, r²SCAN single point, 3 runs (cell with vacuum): from 9 s (12 atoms, 150 k-points) to 30 s (28 atoms, 60 k-points) on 16 vCPUs (AMD EPYC), summing to 68 s.", "Our DFT code, r²SCAN single point, 7 runs: from 8 s (2 atoms, 3,825 k-points) to 30 s (14 atoms, 100 k-points, cell with vacuum) on 4 vCPUs (AMD EPYC), summing to 2.2 min.", "Together these used 90 vCPU-minutes.", "These runs were for 5 cuts of its faces together."]}}